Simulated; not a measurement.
{"formula": "AgRhMo2O8", "space_group": "P-3m1", "property": "refractive index and optical absorption", "method": {"name": "r²SCAN by independent particles, moved to HSE06's gap, without excitons, local fields, phonons or spin–orbit coupling", "program": "dft", "known_error": "In our tests on 54 crystals with direct gaps over 1.2 eV, it missed the refractive index measured below the gap by 3% on average, while Abbe numbers were about a quarter too high, and absorption near the edge was often only half the measured."}, "notes": ["If this gap lies between the filled and the empty d levels of Rh, excitations within that shell can absorb light far below it.", "The onsets share the error of HSE06's gap. In our tests on 13 compounds of Ru, Rh or Os without moments, to which it gave under 2.3 eV, HSE06's gap was always wider than the measured one, by 0.35 eV on average.", "Coordinates of k are in the reciprocal axes of the conventional cell.", "The remaining notes are on the crystal's structure and ground state.", "r²SCAN puts Cu's and Ag's filled d levels too high, so such a compound's gap is typically 0.8 to 1.5 eV too narrow, and can close."], "values": {"refractive_index_at_long_wavelengths": 2.21, "electronic_permittivity": 4.89, "refractive_index_at_589_nm": 2.31, "refractive_index_at_589_nm_by_polarisation": {"across c": 2.36, "along c": 2.22}, "birefringence_at_long_wavelengths": 0.09, "birefringence_at_589_nm": 0.145, "abbe_number": 14, "onset_of_direct_absorption_at_1_per_μm_eV": 3.42, "onset_above_band_gap_eV": 0.14, "onset_of_direct_absorption_at_10_per_μm_eV": 3.43, "direct_absorption_at_589_nm_per_μm": 0, "efficiency_of_an_ideal_solar_cell_0.5_μm_thick_by_direct_absorption_percent": 1.5}, "structure": {"cell": {"a": 5.683, "c": 6.39}, "sites": [["Ag", "1a", 0, 0, 0], ["Rh", "1b", 0, 0, 0.5], ["Mo", "2d", "1/3", "2/3", 0.2257], ["O", "2d", "1/3", "2/3", 0.9572], ["O", "6i", 0.1607, 0.8393, 0.3119]], "relaxed_in": "r²SCAN", "starting_structure": "a calculated one from the Alexandria database"}, "ground_state": {"method": "r²SCAN", "program": "dft", "energy_above_hull_meV_per_atom": 49, "magnetic_order": "none"}, "notes_on_the_results": {"notes": ["Every transition is moved up by 1.37 eV, which makes the least direct gap 3.42 eV, as in HSE06. The band gap in HSE06 is 3.28 eV, and without phonons nothing is absorbed between the two.", "The transition across r²SCAN's least direct gap, at a point near k = (0.33, 0.15, 0.07), is weak: its Kane energy 2|p|²/m is 0.14 eV, as a mean over polarisations (0.21 across c and 0.00 along c). The first transition at that point whose mean Kane energy is 1 eV or more lies 2.86 eV higher. But absorption is strong just above that gap, so the transition across the least direct gap doesn't describe the edge.", "Some polarisation reaches 1 per μm at 3.42 eV, and at 3.75 eV all of them do, a spread of 0.33 eV. By axis, it is first reached at 3.42 eV across c and 3.75 eV along c.", "Up to 10 eV, the mean ε₂, smoothed by 0.1 eV, has peaks of 2.7 at 3.5 eV, 6.1 at 5.2 eV, 7.1 at 7.0 eV and 5.8 at 9.1 eV."]}, "run_times": {"this_property": ["HSE06 single point with band energies (12 atoms, 4×4×4 k-mesh, bands at 4 k-points): 18 s on 16 vCPUs (Intel Xeon).", "r²SCAN single point with independent-particle optics (12 atoms, 5×5×5 k-mesh, 109 bands, k·p interpolation between the k-points): 48 s on 4 vCPUs (AMD EPYC).", "r²SCAN single point with independent-particle optics (12 atoms, 5×5×5 k-mesh, 1 k-point for the optics, 33 empty bands): 14 s on 4 vCPUs (AMD EPYC).", "Together these used 8.9 vCPU-minutes."]}}